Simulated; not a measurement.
{"formula": "C24H32N2O4", "space_group": "P-1", "property": "Bader charges", "method": {"name": "r²SCAN+rVV10, with Bader's analysis of the density", "program": "our DFT code", "known_error": "In our tests on over 100 crystals, our DFT code's and VASP's mean charges of an element differed by 0.01 e in the median, and by about 0.3 e at most, in perchlorates, where our DFT code's match a calculation with all the electrons."}, "notes": ["Sites are numbered by element in the order of the structure's list, and are given only where an element's atoms differ by 0.05 e or more.", "A Bader charge is not an oxidation state: in a salt it's usually smaller, and in an alloy it also counts how the atoms share the space.", "Our own script averages the atoms' charges, and gives any maximum of the density on a bond between two like atoms of a non-metal or metalloid to those atoms."], "caution": "The crystal's structure or ground state is in some doubt; see the notes after the results.", "structure": {"cell": {"a": 6.045, "b": 9.158, "c": 9.199, "alpha": 84.19, "beta": 87.05, "gamma": 87.17}, "sites": [["C", "2i", 0.0196, 0.009, 0.0801], ["C", "2i", 0.0637, 0.2294, 0.7878], ["C", "2i", 0.1637, 0.3987, 0.3744], ["C", "2i", 0.2516, 0.3994, 0.1076], ["C", "2i", 0.2781, 0.0943, 0.3728], ["C", "2i", 0.3369, 0.9354, 0.3949], ["C", "2i", 0.332, 0.0281, 0.7665], ["C", "2i", 0.3402, 0.3539, 0.2603], ["C", "2i", 0.3959, 0.1891, 0.2818], ["C", "2i", 0.4173, 0.8718, 0.8074], ["C", "2i", 0.4514, 0.5615, 0.72], ["C", "2i", 0.4648, 0.119, 0.6754], ["H", "2i", -0.0042, 0.8759, 0.9012], ["H", "2i", 0.0079, 0.345, 0.368], ["H", "2i", 0.0914, 0.7495, 0.1511], ["H", "2i", 0.0361, 0.2505, 0.671], ["H", "2i", 0.0913, 0.3522, 0.097], ["H", "2i", 0.1866, 0.9665, 0.1046], ["H", "2i", 0.1284, 0.1276, 0.4334], ["H", "2i", 0.1306, 0.5174, 0.3576], ["H", "2i", 0.187, 0.303, 0.8176], ["H", "2i", 0.2273, 0.519, 0.0918], ["H", "2i", 0.2215, 0.3738, 0.485], ["H", "2i", 0.3224, 0.5792, 0.8043], ["H", "2i", 0.3673, 0.3658, 0.0214], ["H", "2i", 0.3843, 0.5946, 0.613], ["H", "2i", 0.42, 0.2337, 0.6479], ["H", "2i", 0.4981, 0.4442, 0.7268], ["O", "2i", 0.2172, 0.8536, 0.4781], ["O", "2i", 0.34, 0.8014, 0.9171], ["N", "2i", 0.1344, 0.0761, 0.8231]], "relaxed_in": "r²SCAN+rVV10", "starting_structure": "a measured one from the Crystallography Open Database"}, "values": {"mean_charges_e": {"C": 0.25, "H": 0.04, "O": -1.17, "N": -1.25}, "charges_of_unlike_sites_e": {"C1": 0.38, "C2": 0.31, "C3": -0.02, "C4": -0.03, "C5": -0.08, "C6": 0.95, "C7": 0.47, "C8": 0.1, "C9": -0.04, "C10": 1.0, "C11": -0.03, "C12": -0.04, "H1": 0.07, "H2": 0.03, "H3": 0.06, "H4": 0.08, "H5": 0.0, "H6": 0.05, "H7": 0.14, "H8": 0.01, "H9": 0.05, "H10": 0.01, "H11": 0.0, "H12": 0.02, "H13": 0.03, "H14": 0.03, "H15": 0.06, "H16": -0.01}, "mean_basin_volumes_Å3": {"C": 8.7, "H": 6.3, "O": 17.5, "N": 11.4}}, "ground_state": {"method": "r²SCAN+rVV10", "program": "our DFT code", "energy_above_hull_meV_per_atom": 179, "magnetic_order": "none"}, "notes_on_the_results": {"notes": ["The remaining notes are on the crystal's structure and ground state.", "Its volume ends 9% smaller than in the measured structure from which it began. The calculation leaves out thermal and zero-point expansion.", "In our tests on crystals of molecules, so narrow a gap in r²SCAN+rVV10 was typically 25 to 40% narrower than HSE06's, which may itself be too narrow."]}, "run_times": {"this_property": ["Our DFT code, r²SCAN+rVV10 single point with Bader charges (62 atoms, 72 k-points): 33 s on 16 vCPUs (AMD EPYC)."]}}